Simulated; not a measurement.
{"formula": "Ce2SnAt2", "space_group": "R-3m", "property": "Mössbauer parameters", "of": {"nucleus": "119Sn"}, "method": {"name": "r²SCAN+rVV10", "program": "dft", "known_error": "In our tests its isomer shifts missed 27 measured ones by 0.12 mm/s on average, and its splittings were typically a quarter off, and too large for tin(II)."}, "notes": ["The parameters are for atoms at rest. Velocities are for the γ ray of 23.87 keV. The splitting has the sign of eQVzz, for the excited level's tabulated quadrupole moment Q of −132 mb (Stone, IAEA, INDC(NDS)-0833, 2021).", "The hyperfine field rests on the calculated magnetic order, leaves out its orbital and dipolar parts, and isn't given as a value. At Sb in Pd₂MnSb it was 15% too large (Phys. Rev. C 13, OSTI 7362589).", "The isomer shift is against CaSnO₃ or SnO₂, from the density at the nucleus by a straight line that is fitted to the measured shifts of 27 sites. How well it ranks similar crystals hasn't been tested.", "Spin–orbit coupling is left out, which can move the gradients at and beside Ce, Sn and At. In our tests it moved some heavy elements' by next to nothing, and Bi's in Bi₂Se₃ by over half.", "The gradients are those of the magnetic state, whose order, uneven filling of the orbitals or slight distortion can give a site a gradient or an asymmetry that the structure's symmetry forbids.", "The remaining notes are on the crystal's structure and ground state.", "Nearly all the compounds of At from which the hull is built are copies of like elements' compounds, so a missing competing phase is likelier than usual.", "r²SCAN leaves the 4f electron of trivalent Ce at the Fermi level, which can make an insulator a metal. A partly filled 4f shell has several states in r²SCAN, and a calculation can end in one that is up to 0.1 eV per atom above the lowest. Spin–orbit coupling, left out unless a result names it, is strong in At. In our r²SCAN tests it raised four astatides' formation energies by 0.2 eV per At atom, lowered KAtF₄'s by as much, and narrowed the astatides' gaps by up to 0.9 eV.", "Beside the open 4f shell of trivalent Ce, Eu or Yb, the gap in r²SCAN+rVV10 usually opens at the 4f levels, and was 4 to 8 times too narrow in our tests on five oxides.", "With spin–orbit coupling a gap in r²SCAN+rVV10 is usually too narrow, so it needn't be nearer the real one than the gap without.", "r²SCAN+rVV10 can choose the wrong magnetic order, or give one to a crystal that really has none."], "caution": "The crystal's structure or ground state is in some doubt; see the notes after the results.", "values": {"sites": {"Sn": {"isomer_shift_mm_per_s": 1.94, "quadrupole_splitting_mm_per_s": 0.02, "Vzz_1e21_V_per_m2": -0.25, "asymmetry": 0.71, "Vzz_axis": "at 53° to its shortest bond (to Ce)", "contact_hyperfine_field_T": null}}}, "structure": {"cell": {"a": 4.593, "c": 33.262}, "sites": [["Ce", "6c", 0, 0, 0.3867], ["Sn", "3a", 0, 0, 0], ["At", "6c", 0, 0, 0.2175]], "relaxed_in": "r²SCAN+rVV10", "starting_structure": "a guess, made by putting other elements into another crystal's structure, with its cell estimated from like compounds, by learned potentials and a fit to DFT's volumes"}, "ground_state": {"method": "r²SCAN+rVV10", "program": "dft", "energy_above_hull_meV_per_atom": 0, "magnetic_order": "antiferromagnetic", "kind_of_order_is_decided_in_this_method": false}, "notes_on_the_results": {"notes": ["At Sn the calculation gives a contact hyperfine field of size 1.8 T.", "By Löwdin's projections, Sn's valence shell holds 1.41 s and 3.33 p electrons, of which the p orbital along the axis of Vzz holds 1.14 electrons, and the two across it 1.09 each on average. These counts move charge from anions to cations, so they compare only between sites with like neighbours, and to about 0.03 electron. In our tests an imbalance of under 0.2 electron followed the gradient poorly. In a few test crystals an s electron was worth about +3.6 mm/s of shift, and a p electron −0.4.", "The remaining notes are on the crystal's structure and ground state.", "One compound that might be among its lowest competing phases, Ce₁₁Sn₁₀ (structure by analogy, space group I4/mmm, with 42 atoms in its primitive cell), went uncalculated, so the energy above the hull may be too low.", "The magnetic order is undecided, since the states that were compared may fill their orbitals differently."]}, "run_times": {"this_property": ["r²SCAN+rVV10 single point with electric field gradients (10 atoms, 96 k-points, spin-polarised): 1.9 min on 16 vCPUs (Intel Xeon).", "r²SCAN+rVV10 single point (10 atoms, 96 k-points, spin-polarised): 89 s on 16 vCPUs (Intel Xeon).", "Together these used 55 vCPU-minutes."]}}